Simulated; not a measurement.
{"formula": "Ca2Pt3O8", "space_group": "R-3m", "property": "Seebeck coefficient against doping and temperature", "of": {"carriers": "electrons"}, "method": {"name": "Boltzmann equation at a constant relaxation time, on r²SCAN's bands with spin–orbit coupling", "program": "The DFT code and BoltzTraP2 26.3.1"}, "notes": ["BoltzTraP2 interpolated the bands from 135 k-points that symmetry leaves distinct, and misses further points near the edges by about 1 meV.", "Each mass is that of one parabolic band with as many electrons and the same conductivity or Seebeck coefficient.", "The values without an axis are for grains of all orientations side by side.", "While one sign of carrier conducts, the coefficient depends on how the relaxation time changes with energy, and not on its length. The second set of values has scattering in proportion to the density of states, which in doped crystals missed measurements by more, nearly always falling short, and sometimes had the wrong sign.", "The highest power factor is sought among the dopings of 10¹⁷ to 10²¹ per cm³ that give the coefficient the carriers' own sign, and leave the Fermi level within 0.5 eV of the gap.", "Doping only moves the Fermi level in the static crystal's bands, which is crude at 10²¹ per cm³. Phonon drag and polarons are left out, and whether the crystal can be so doped or so heated isn't calculated.", "The remaining notes are on the crystal's structure and ground state.", "In our tests on compounds of Rh, Ir, Pd, Pt or Au with oxygen or a halogen, the gap in r²SCAN was typically 30 to 50% narrower than HSE06's, which may itself be too wide."], "caution": "Some of these results are doubtful; see the notes after them.", "structure": {"cell": {"a": 6.223, "c": 15.366}, "sites": [["Ca", "6c", 0, 0, 0.3548], ["Pt", "9d", 0.5, 0, 0.5], ["O", "6c", 0, 0, 0.1045], ["O", "18h", 0.149, 0.851, 0.2377]], "relaxed_in": "r²SCAN", "starting_structure": "a measured one from the Crystallography Open Database"}, "values": {"net_doping_per_cm3": [1e+18, 1e+19, 1e+20, 1e+21], "seebeck_coefficient_microvolt_per_K": {"300 K": [-708, -509, -312, -121], "600 K": [-762, -564, -365, -165], "900 K": [-780, -588, -389, -188]}, "seebeck_coefficient_with_scattering_by_density_of_states_microvolt_per_K": {"300 K": [-676, -478, -284, -106], "600 K": [-744, -545, -347, -151], "900 K": [-766, -577, -379, -180]}, "seebeck_coefficient_by_axis_microvolt_per_K": {"a": {"300 K": [-706, -507, -310, -120], "600 K": [-760, -561, -363, -163], "900 K": [-778, -587, -388, -188]}, "c": {"300 K": [-711, -512, -315, -124], "600 K": [-766, -567, -369, -169], "900 K": [-782, -589, -391, -189]}}, "conductivity_over_relaxation_time_1e18_per_ohm_m_s": {"300 K": [0.016, 0.16, 1.6, 14], "600 K": [0.013, 0.13, 1.3, 12], "900 K": [0.011, 0.11, 1.1, 9.8]}, "conductivity_over_relaxation_time_by_axis_1e18_per_ohm_m_s": {"a": {"300 K": [0.015, 0.15, 1.5, 13], "600 K": [0.012, 0.12, 1.2, 11], "900 K": [0.01, 0.099, 0.98, 9.0]}, "c": {"300 K": [0.017, 0.17, 1.7, 16], "600 K": [0.015, 0.15, 1.5, 14], "900 K": [0.012, 0.12, 1.2, 11]}}, "undoped_seebeck_coefficient_microvolt_per_K": {"900 K": -434}, "undoped_seebeck_coefficient_with_scattering_by_density_of_states_microvolt_per_K": {"900 K": -279}, "undoped_seebeck_coefficient_by_axis_microvolt_per_K": {"a": {"900 K": -376}, "c": {"900 K": -540}}, "undoped_conductivity_over_relaxation_time_1e18_per_ohm_m_s": {"900 K": 0.0013}, "undoped_conductivity_over_relaxation_time_by_axis_1e18_per_ohm_m_s": {"a": {"900 K": 0.0013}, "c": {"900 K": 0.0014}}, "undoped_carriers_of_each_sign_per_cm3": {"900 K": 9e+16}, "fermi_level_above_the_conduction_band_bottom_eV": {"300 K": [-0.15, -0.09, -0.03, 0.05], "600 K": [-0.36, -0.24, -0.12, 0.02], "900 K": [-0.58, -0.4, -0.22, -0.02]}, "conductivity_mass_in_electron_masses": {"300 K": [1.8, 1.8, 1.8, 2.0], "600 K": [2.2, 2.2, 2.2, 2.4], "900 K": [2.6, 2.6, 2.7, 2.9]}, "seebeck_mass_in_electron_masses": {"300 K": [5.2, 5.2, 5.2, 4.6], "600 K": [4.0, 4.0, 4.0, 3.5], "900 K": [3.2, 3.2, 3.2, 2.9]}, "highest_power_factor_over_relaxation_time_1e10_W_per_m_K2_s": {"300 K": 23, "600 K": 33, "900 K": 35}, "doping_at_that_power_factor_per_cm3": {"300 K": 5e+20, "600 K": 8e+20, "900 K": 1e+21}, "seebeck_coefficient_at_that_power_factor_microvolt_per_K": {"300 K": -170, "600 K": -186, "900 K": -192}, "gap_of_these_bands_eV": 1.5}, "ground_state": {"method": "r²SCAN", "program": "dft", "energy_above_hull_meV_per_atom": 0, "magnetic_order": "none"}, "notes_on_the_results": {"notes": ["The bands have a gap of 1.50 eV, against a gap of 1.44 eV without spin–orbit coupling.", "Within 0.3 eV of their bottom, the conduction bands have minima at a point near k = (0, 0.39, 0.11) (6 valleys). Here k is in the reciprocal axes of the conventional cell. Valleys with a barrier of under 15 meV between them count as one.", "The undoped values hang on the gap, and the coefficient above all on the assumption that electrons and holes have the same relaxation time. At 900 K they hold only for a perfect crystal, since a real one's defects can outnumber so few carriers. At 300 and 600 K the gap is too wide for the sums to give them.", "The remaining notes are on the crystal's structure and ground state.", "Learned potentials relaxed some other structures of this formula and put them higher, and DFT didn't calculate them, so one may still be lower."], "on_the_method": {"known_error": "In our only tests with gaps over 1 eV in r²SCAN, on three oxides and TiCoSb, whose gaps reach 2.2 eV, it fell short of all 14 measured coefficients, typically by a third."}}, "run_times": {"this_property": ["r²SCAN+SOC single point with band energies, 3 runs (13 atoms, 4×4×4 k-mesh): from 10 s (bands at 10 k-points) to 27 s (bands at 129 k-points) on 16 vCPUs (AMD EPYC), summing to 50 s.", "BoltzTraP2, band interpolation and Boltzmann transport (13 atoms, 8 bands, 135 irreducible k-points): 5 s on 4 vCPUs (AMD EPYC).", "BoltzTraP2, band interpolation and search for valleys (13 atoms, 8 bands, 135 irreducible k-points): 2 s on 4 vCPUs (AMD EPYC).", "Together these used 14 vCPU-minutes."]}}